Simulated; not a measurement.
{"material": "amorphous SiO₂/largely crystalline HfO₂ with an oxide layer of 75% Dy and 25% Cs", "family": "dipole layers between amorphous silica and largely crystalline hafnia", "design": {"dopant": "Dy", "codopant": "Cs", "share": 25}, "added_cations_1e14_per_cm2": {"Cs": 1.81, "Dy": 5.44}, "method": "Learned potentials made this structure. NEP89 quenched the two films, and PET-MAD relaxed them, and then, with every mass set to 25 u, melted the middle of the stack at 5000 K, held it at 3200 K for 4.5 ps, cooled it to 1400 K in 9 ps and then to 100 K, and relaxed it. r²SCAN in our DFT code at 500 eV (PAW, Γ point, dipole correction) then relaxed it for up to 12 steps, towards 0.12 eV/Å. Atoms tagged 0 stayed where the potentials put them, and those tagged 2 moved as one body. The undoped stacks' and crystalline oxides' values were calculated beforehand in our DFT code, with the same PAW files. A threshold shift is the vacuum step of a blank, which is the same stack with a layer of HfO₂, less this stack's. The learned potential is poor for open 4f shells, so it melted Y in place of Dy, and only the DFT relaxation tells the two apart. There Dy is trivalent, with its 4f electrons held in the core, so their levels are left out of the gap.", "check_against_measurements": "This method missed its check: for six elements, differences between mean shifts were 0.32 V off, where 0.25 was allowed and predicting no change gives 0.44. That supports a large change's direction, and not its size. The other quantities are unchecked. No measured shift was compared for Cs. Measured with Dy alone, in other stacks: about −0.25 V from a 1 nm cap, of which an unknown share reached the interface (Van Elshocht et al., Journal of Vacuum Science and Technology B 27, 209, 2009).", "limits": "There is no silicon channel, gate metal or fixed charge, and the layer was put at the interface by hand. The potentials have no explicit long-range electrostatics. PET-MAD's energies favour large dipoles more than r²SCAN's do, so it probably exaggerates differences between layers. The slab's free faces can set its gap. The melt's height is fixed by an assumed volume for each oxide, which the added thickness mostly repeats.", "note": "This is one small glass. Its step scatters from glass to glass by 0.6 to 1.2 V, depending on the layer, so only the mean of many is a prediction. A state's shares are as our DFT code divides it among the atoms, and another division would give other shares.", "caution": "Some of these results are doubtful; see the notes after them.", "zero_of_the_shifts": "The blank only adds HfO₂ to HfO₂, which should shift nothing, yet its vacuum step lies 0.26 ± 0.05 V from that of the stack with no layer, for an unknown cause. So the zero of these shifts is unsure by about that much, and those from the blank were mostly more negative than the measured ones.", "threshold_shift_of_all_cells_V": {"mean": -0.76, "standard_error": 0.079, "cells": 125, "mean_from_the_stack_with_no_layer": -0.489}, "r2SCAN": {"vacuum_step_hafnia_less_silica_eV": -0.92, "slab_gap_eV": 4.121, "highest_filled_state_shares": {"O": 0.93, "Si": 0.0, "Hf": 0.03, "Cs": 0.02, "Dy": 0.02}, "lowest_empty_state_shares": {"O": 0.39, "Si": 0.0, "Hf": 0.61, "Cs": 0.0, "Dy": 0.0}, "threshold_shift_V": -0.182, "largest_force_left_eV_per_angstrom": 0.111, "dopants": {"Cs": {"effective_coordination_number": 5.85, "oxygen_bond_angstrom": 3.108, "share_of_its_oxygens_on_Si": 0.58, "share_of_its_oxygens_on_Hf": 0.33}, "Dy": {"effective_coordination_number": 5.24, "oxygen_bond_angstrom": 2.241, "share_of_its_oxygens_on_Si": 0.57, "share_of_its_oxygens_on_Hf": 0.38}}, "Si_O_Si_bridges": 41, "oxygens_on_one_Si": 13, "O_O_bonds": 0}, "structure_from_the_learned_potentials": {"cell_angstrom": [10.5, 10.5, 30.0], "elements": "O Si O Si O O Si Si O Si O Si O O O O Si O O O O Si Si O O O Si O O O O O Si O O O O Si O O O O Si O O Si Si Si O O O Si O O Si O O O O O O Si Si O O O O O Si Si Si Si O O O O O Hf O Hf O Hf O O O O Hf O O O Hf O O O Hf Hf O O O O O Hf O O O Hf O O O O O Hf Hf Hf Hf Hf Hf O O Hf O O O O Hf Hf O Hf O O Hf O Hf O O O O Hf Hf Hf O O O O Cs O O O O O Dy O O O Dy Dy Dy Cs Dy Dy O O", "tags": "110001111000001110101000011001101010100010010100000011001001111111111100121211121111221212211211111221221222122112122122212212122222111122121211111111111111111111", "positions_angstrom": [[5.637, 9.996, 12.19], [6.178, 2.558, 11.308], [5.775, 4.204, 5.748], [0.482, 7.724, 6.392], [7.397, 4.171, 7.758], [3.101, 3.955, 10.191], [7.141, 10.388, 11.606], [0.873, 9.217, 16.098], [6.008, 3.792, 12.293], [7.151, 4.893, 6.311], [1.87, 5.605, 8.627], [2.647, 4.184, 8.637], [4.549, 8.046, 6.649], [10.038, 4.964, 7.623], [6.695, 2.749, 9.811], [7.896, 5.088, 11.128], [5.627, 7.115, 10.078], [0.224, 9.252, 5.847], [7.12, 7.845, 10.12], [6.677, 8.81, 7.762], [7.123, 1.48, 12.018], [1.114, 0.074, 6.3], [10.056, 5.0, 5.992], [2.691, 8.866, 8.552], [0.391, 0.531, 7.668], [1.953, 9.967, 17.054], [2.953, 2.892, 11.377], [0.072, 7.45, 7.967], [1.223, 1.496, 5.518], [10.2, 5.857, 10.161], [0.075, 1.166, 12.544], [8.544, 4.627, 5.487], [2.927, 8.89, 10.138], [0.797, 4.043, 5.511], [3.39, 0.319, 13.19], [3.434, 2.932, 5.803], [6.974, 10.349, 9.974], [5.918, 7.465, 7.28], [4.088, 4.281, 7.902], [10.306, 6.548, 5.509], [9.729, 5.009, 12.827], [8.363, 1.619, 7.853], [0.286, 5.98, 8.648], [1.785, 1.92, 10.827], [2.669, 10.062, 6.353], [6.651, 5.294, 12.173], [9.507, 0.617, 8.475], [7.537, 9.067, 9.108], [5.611, 6.534, 8.573], [2.092, 7.518, 6.34], [8.942, 9.605, 8.58], [4.738, 3.371, 6.705], [10.029, 3.368, 10.91], [9.911, 1.004, 9.993], [7.131, 2.637, 8.243], [1.788, 3.089, 7.765], [10.082, 7.479, 13.547], [5.706, 2.26, 7.476], [6.842, 6.506, 6.343], [5.543, 6.058, 11.265], [4.522, 1.967, 11.39], [0.163, 1.889, 11.112], [9.851, 6.005, 14.111], [4.26, 7.939, 10.353], [2.676, 3.339, 12.873], [1.67, 8.637, 11.095], [8.378, 9.599, 12.147], [3.571, 10.338, 10.518], [4.262, 0.296, 11.877], [9.485, 4.857, 11.25], [1.808, 2.898, 6.127], [3.081, 8.616, 6.987], [0.251, 0.024, 18.954], [2.108, 9.002, 24.509], [7.432, 5.132, 19.073], [5.608, 9.0, 24.505], [0.043, 5.42, 18.808], [0.395, 6.849, 20.384], [0.65, 7.953, 18.686], [3.859, 2.602, 24.071], [2.066, 5.418, 20.7], [4.141, 1.375, 20.302], [2.022, 5.198, 17.104], [8.813, 5.999, 15.42], [3.861, 4.072, 22.68], [7.36, 4.071, 22.689], [5.506, 4.284, 18.997], [2.117, 6.559, 24.453], [2.157, 0.504, 20.677], [0.358, 4.075, 22.692], [7.357, 2.598, 24.075], [4.264, 5.829, 15.275], [7.58, 7.805, 18.526], [9.107, 6.558, 24.46], [3.855, 6.924, 20.418], [0.183, 1.367, 20.42], [9.077, 2.638, 20.911], [9.176, 7.956, 20.436], [2.117, 8.065, 20.712], [2.112, 3.751, 24.501], [7.362, 1.346, 22.489], [5.748, 8.959, 18.555], [3.866, 6.6, 22.494], [0.35, 1.349, 22.494], [9.142, 5.45, 20.922], [5.611, 5.189, 22.977], [0.356, 9.32, 22.695], [7.361, 6.598, 22.498], [3.907, 5.629, 18.825], [3.857, 9.32, 22.688], [9.106, 3.749, 24.509], [9.119, 3.948, 19.419], [2.062, 4.357, 18.905], [3.859, 7.851, 24.081], [2.134, 9.548, 19.04], [0.358, 7.854, 24.088], [9.108, 5.19, 22.984], [5.809, 2.616, 20.132], [5.609, 1.306, 24.441], [7.358, 7.85, 24.085], [3.857, 1.345, 22.489], [9.053, 0.085, 20.78], [7.36, 9.318, 22.69], [5.61, 6.556, 24.454], [9.139, 9.208, 18.787], [0.356, 2.602, 24.079], [5.828, 4.358, 17.076], [5.609, 10.434, 22.972], [0.36, 6.601, 22.503], [9.106, 9.001, 24.513], [2.106, 10.437, 22.978], [5.606, 3.748, 24.501], [7.437, 6.718, 20.327], [4.121, 0.094, 18.785], [2.502, 2.493, 15.622], [8.048, 2.484, 18.628], [2.106, 1.31, 24.445], [9.106, 10.438, 22.978], [7.44, 1.346, 20.224], [2.111, 5.191, 22.979], [5.704, 0.2, 20.884], [9.104, 1.307, 24.452], [3.538, 3.033, 19.178], [5.684, 7.925, 20.291], [3.605, 7.661, 13.238], [5.556, 5.466, 20.829], [0.667, 5.4, 14.859], [3.685, 8.18, 18.746], [6.782, 5.945, 13.596], [5.515, 7.938, 16.825], [0.061, 6.475, 16.838], [7.344, 10.334, 18.692], [1.613, 7.748, 15.926], [9.872, 8.919, 16.766], [2.597, 4.446, 14.96], [1.74, 1.335, 14.102], [10.452, 9.26, 12.536], [5.332, 1.495, 16.148], [6.47, 6.014, 15.764], [3.471, 6.964, 16.923], [0.594, 2.962, 19.253], [0.757, 9.933, 14.635]]}, "structure_after_r2SCAN": {"cell_angstrom": [10.5, 10.5, 30.0], "elements": "O Si O Si O O Si Si O Si O Si O O O O Si O O O O Si Si O O O Si O O O O O Si O O O O Si O O O O Si O O Si Si Si O O O Si O O Si O O O O O O Si Si O O O O O Si Si Si Si O O O O O Hf O Hf O Hf O O O O Hf O O O Hf O O O Hf Hf O O O O O Hf O O O Hf O O O O O Hf Hf Hf Hf Hf Hf O O Hf O O O O Hf Hf O Hf O O Hf O Hf O O O O Hf Hf Hf O O O O Cs O O O O O Dy O O O Dy Dy Dy Cs Dy Dy O O", "tags": "110001111000001110101000011001101010100010010100000011001001111111111100121211121111221212211211111221221222122112122122212212122222111122121211111111111111111111", "positions_angstrom": [[5.791, 9.983, 12.23], [6.284, 2.537, 11.318], [5.775, 4.204, 5.748], [0.482, 7.724, 6.392], [7.397, 4.171, 7.758], [3.116, 3.921, 10.176], [7.295, 10.375, 11.64], [1.596, 9.028, 16.021], [6.09, 3.768, 12.31], [7.151, 4.893, 6.311], [1.87, 5.605, 8.627], [2.647, 4.184, 8.637], [4.549, 8.046, 6.649], [10.038, 4.964, 7.623], [6.748, 2.74, 9.81], [8.074, 4.864, 11.112], [5.689, 7.07, 10.088], [0.224, 9.252, 5.847], [7.163, 7.83, 10.103], [6.677, 8.81, 7.762], [7.263, 1.48, 12.018], [1.114, 0.074, 6.3], [10.056, 5.0, 5.992], [2.691, 8.866, 8.552], [0.391, 0.531, 7.668], [2.836, 9.642, 16.898], [3.056, 2.789, 11.303], [0.072, 7.45, 7.967], [1.223, 1.496, 5.518], [10.252, 5.871, 10.165], [0.242, 1.16, 12.535], [8.544, 4.627, 5.487], [3.028, 8.871, 10.123], [0.797, 4.043, 5.511], [3.479, 0.28, 13.078], [3.434, 2.932, 5.803], [7.042, 10.342, 10.013], [5.918, 7.465, 7.28], [4.088, 4.281, 7.902], [10.306, 6.548, 5.509], [9.998, 4.948, 12.793], [8.363, 1.619, 7.853], [0.286, 5.98, 8.648], [1.937, 1.769, 10.737], [2.669, 10.062, 6.353], [6.863, 5.216, 12.146], [9.507, 0.617, 8.475], [7.537, 9.067, 9.108], [5.611, 6.534, 8.573], [2.092, 7.518, 6.34], [8.942, 9.605, 8.58], [4.738, 3.371, 6.705], [10.318, 3.351, 10.84], [9.947, 0.996, 9.991], [7.131, 2.637, 8.243], [1.788, 3.089, 7.765], [10.562, 7.383, 13.478], [5.706, 2.26, 7.476], [6.842, 6.506, 6.343], [5.74, 6.013, 11.276], [4.653, 1.918, 11.331], [0.318, 1.824, 11.074], [10.343, 5.909, 14.054], [4.282, 7.821, 10.367], [2.821, 3.226, 12.803], [1.79, 8.718, 11.114], [8.543, 9.594, 12.177], [3.821, 10.264, 10.425], [4.416, 0.246, 11.82], [9.678, 4.781, 11.242], [1.808, 2.898, 6.127], [3.081, 8.616, 6.987], [1.153, -0.287, 18.877], [3.012, 8.813, 24.365], [8.302, 4.912, 18.93], [6.513, 8.811, 24.36], [0.897, 5.201, 18.686], [1.356, 6.666, 20.22], [1.985, 7.502, 18.437], [4.763, 2.414, 23.927], [2.963, 5.219, 20.559], [5.018, 1.219, 20.162], [2.75, 5.065, 16.931], [9.383, 5.924, 15.394], [4.766, 3.883, 22.536], [8.265, 3.882, 22.545], [6.32, 4.11, 18.832], [3.021, 6.37, 24.309], [3.048, 0.344, 20.549], [1.262, 3.886, 22.548], [8.262, 2.409, 23.931], [4.848, 5.783, 15.217], [8.396, 7.65, 18.424], [10.012, 6.369, 24.316], [4.752, 6.729, 20.296], [1.072, 1.159, 20.276], [9.974, 2.443, 20.818], [10.145, 7.746, 20.177], [3.004, 7.928, 20.654], [3.016, 3.562, 24.356], [8.267, 1.157, 22.345], [6.58, 8.78, 18.47], [4.771, 6.412, 22.35], [1.255, 1.16, 22.35], [10.028, 5.269, 20.789], [6.515, 5.001, 22.833], [1.26, 9.132, 22.551], [8.266, 6.41, 22.354], [4.724, 5.481, 18.644], [4.761, 9.131, 22.544], [10.011, 3.561, 24.364], [10.018, 3.747, 19.321], [2.916, 4.2, 18.722], [4.764, 7.663, 23.937], [3.045, 9.342, 18.947], [1.262, 7.665, 23.944], [10.013, 5.002, 22.84], [6.688, 2.451, 19.96], [6.514, 1.118, 24.297], [8.263, 7.662, 23.941], [4.762, 1.157, 22.345], [9.904, -0.112, 20.613], [8.265, 9.129, 22.546], [6.514, 6.367, 24.31], [9.864, 9.126, 18.714], [1.261, 2.414, 23.935], [6.596, 4.16, 16.923], [6.514, 10.245, 22.828], [1.265, 6.412, 22.359], [10.011, 8.813, 24.369], [3.011, 10.249, 22.833], [6.51, 3.56, 24.357], [8.325, 6.501, 20.174], [4.964, -0.052, 18.641], [3.017, 2.437, 15.53], [9.026, 2.242, 18.51], [3.011, 1.122, 24.301], [10.011, 10.249, 22.834], [8.307, 1.201, 20.11], [3.016, 5.002, 22.834], [6.573, 0.032, 20.736], [10.009, 1.119, 24.308], [4.41, 2.876, 19.021], [6.587, 7.722, 20.207], [3.826, 7.638, 13.245], [6.426, 5.274, 20.667], [1.194, 5.249, 14.705], [4.623, 8.034, 18.714], [7.212, 5.885, 13.511], [6.253, 7.795, 16.739], [0.76, 6.286, 16.74], [8.139, 10.202, 18.576], [2.22, 7.561, 15.644], [10.692, 8.67, 16.849], [3.194, 4.391, 14.843], [1.961, 1.376, 14.101], [10.67, 9.254, 12.59], [5.687, 1.298, 15.986], [7.055, 5.917, 15.686], [4.061, 6.951, 16.858], [1.506, 2.755, 19.148], [1.196, 9.887, 14.684]]}, "notes_on_the_results": {"known_limit": "Where our DFT code holds a lanthanide's 4f shell in the core, it uses pslibrary's PAW files with an added f projector. That projector was set by agreement with VASP, so a repeat in VASP isn't wholly independent. "}, "run_times": ["melt and quench of 2 cells with the learned potential PET-MAD, 64 runs (162 atoms): 1,912 to 5,877 s each on 4 vCPUs (AMD EPYC, Intel Xeon).", "r²SCAN relaxation in our DFT code, 126 runs (162 atoms): 134 to 1,678 s each on 16 vCPUs (AMD EPYC, Intel Xeon).", "HSE06 single point in our DFT code, 4 runs (162 atoms): 499 to 772 s each on 16 vCPUs (AMD EPYC)."]}